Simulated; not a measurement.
{"material": "Sm on GaSb(001)", "family": "semiconductors under one contact", "design": {"semiconductor": "GaSb", "face": "(001)", "contact": "Sm"}, "name": "Sm on GaSb(001)", "semiconductor": "GaSb", "semiconductor_face": "(001)", "contact": "Sm", "contact_structure": "double hcp", "contact_space_group": "P6_3/mmc", "spin": "none, so any magnetic order is left out", "terminating_element": null, "segregated_element": null, "method": "Periodic cells of alternating semiconductor and contact, each with two interfaces and its own orientation of the contact, which takes the strain. The learned potential PET-MAD chose each cell's endings and arrangement. Our DFT code then relaxed all but the semiconductor's middle in r²SCAN (PAW, 480 eV). A barrier joins r²SCAN's Fermi level to the bulk's HSE06 band edges through the electrostatic potential in that middle, with spin–orbit coupling in the valence edge. It and the interface energy are means of the cell's two interfaces. The interface energy is against the bulk semiconductor and the strained contact, whose strain energy is the learned potential's, at the chemical potentials given, which are in the middle of any range that is left free, and against the pure element for any added atoms. That with no reservoir has each cell at the potentials that favour it least, of those that the two crystals allow. A relaxation has settled once its forces are under 0.12 eV/Å and the next step promises under 0.03 eV, or once they are under 0.35 eV/Å and two steps have gained under 0.03 eV.", "check_against_measurements": {"summary": "The calculated electron barriers were compared with 84 published values, for cleanly laid metals and a few silicides on 16 semiconductors, and their difference between two semiconductors under one contact was 0.42 eV off (root mean square), or 0.38 eV without two partly finished cases. Diamond, SiC, GaN and ZnO were then set aside, as their barriers had been 0.6 to 1.2 eV off in separate checks of changing the contact, and on the other eleven it was 0.30 eV off, against 0.58 eV for predicting none, with barriers that were 0.16 eV too low on average, and nearly 0.4 eV on ZnS, ZnTe and CdTe. The difference between two contacts on one III–V crystal was worse than predicting none, and so was that between two nitrides or other such compounds on Si or Ge. On Ge, counting a later comparison, six of the seven contacts that were calculated under 0.35 eV measure 0.49 to 0.60. The ordered alloys, InAs, GaSb, AlSb, AlP, BP, BAs, BeTe, CdSe, the polar faces of CdS, compound contacts on any of these but Si and Ge, hole barriers, interface energies and the effect of changing the face are unchecked.", "properties": {"electron barrier": {"bar": "missed, with an error in a change of 0.42 eV, against a bar of 0.40 and 1.50 for predicting no change, once two partly finished cases are counted", "least_change_taken_as_resolved": "0.45 eV"}}, "failed": {"a barrier's change between two contacts on one III–V crystal": "an error in a change of 0.22 eV, against a bar of 0.40 and 0.17 for predicting no change", "a barrier's change between two nitrides or other such compounds on Si or Ge": "an error in a change of 0.36 eV, against a bar of 0.40 and 0.26 for predicting no change"}}, "known_limit": "Where our DFT code holds a lanthanide's 4f shell in the core, it uses pslibrary's PAW files with an added f projector. That projector was set by agreement with VASP, so a repeat in VASP isn't wholly independent.", "notes": ["the 4f electrons of Sm are held in the core, as for a trivalent atom", "every interface is clean and at 0 K; the search lets the outer 3 to 4 Å of each crystal mix, which for a reactive metal can take up most or all of the contact, as that may be only 11 Å thick", "the search is short and can miss the lowest arrangement, and the barriers have no image lowering or band bending", "the k-mesh is shifted to leave out the zone's centre, so states at a band's very edge aren't sampled; a negative barrier means that the Fermi level lies in the band, and its size is rough", "VASP supplied the band edges' small steps from the k-mesh to the true extrema, and the spin–orbit shift", "the learned potential was given Y in place of Sm"], "caution": "Some of these results are doubtful; see the notes after them.", "electron_barrier_eV": 0.04, "hole_barrier_eV": 0.5, "hse06_band_gap_eV": 0.54, "interface_energy_J_per_m2": -3.09, "interface_energy_with_no_reservoir_J_per_m2": -2.92, "values_are": "means over the cells", "cells_without_a_result": 0, "barrier_standard_error_eV": 0.14, "barrier_standard_error_is": "from the 0.14 eV by which such a contact's cells usually scatter", "chemical_potentials_against_the_elements_eV": {"Ga": -0.23, "Sb": -0.23, "Sm": 0.0}, "cells": [{"contact_face": "(0001)", "contact_strains_percent": [0.7, -3.1], "area_angstrom2": 56.4, "formula": "Ga24Sb29Sm26", "electron_barrier_eV": 0.04, "hole_barrier_eV": 0.5, "interface_energy_J_per_m2": -3.09, "rough_electron_barriers_at_the_semiconductors_upper_and_lower_faces_from_the_field_in_its_middle_eV": [-0.06, 0.14], "k_mesh": [6, 4, 1], "largest_force_eV_per_angstrom": 0.138, "relaxation_settled": true, "thickest_mixed_layer_angstrom": 9.2, "contact_atoms": 26, "contact_atoms_over_3.6_angstrom_from_the_semiconductors": 2, "structure_from_the_learned_potential": {"lattice_angstrom": [[4.336, 4.336, 0.0], [-8.672, 4.336, 0.0], [0.616, 1.908, 41.122]], "species": ["Ga", "Sm", "Sm", "Sm", "Sm", "Sm", "Ga", "Sb", "Sb", "Sm", "Sm", "Sb", "Sm", "Sm", "Sb", "Sb", "Ga", "Sm", "Sb", "Sb", "Sb", "Ga", "Ga", "Ga", "Sb", "Sb", "Sb", "Ga", "Ga", "Ga", "Sb", "Sb", "Sb", "Ga", "Ga", "Ga", "Sb", "Sb", "Sb", "Ga", "Ga", "Ga", "Sb", "Sb", "Sb", "Ga", "Ga", "Ga", "Sb", "Sb", "Sb", "Ga", "Ga", "Ga", "Sb", "Sb", "Sb", "Sm", "Sm", "Sm", "Ga", "Ga", "Ga", "Sm", "Sm", "Sm", "Sb", "Sb", "Sb", "Sm", "Sm", "Sm", "Sm", "Sm", "Sm", "Sm", "Sm", "Sm", "Sm"], "cartesian_positions_angstrom": [[-5.264, 2.591, -19.489], [-0.882, 3.721, -18.98], [-7.128, 5.072, -18.901], [-3.656, 5.671, -18.471], [2.467, 4.355, -17.949], [-4.786, 2.414, -16.518], [-2.161, 4.009, -16.443], [-5.688, 5.836, -16.161], [-3.59, 7.94, -16.166], [0.072, 2.342, -15.878], [2.422, 4.247, -13.633], [0.015, 6.428, -13.488], [-6.493, 4.329, -13.401], [-2.2, 4.302, -13.338], [0.08, 2.222, -12.847], [-4.277, 6.462, -12.693], [-6.42, 6.516, -11.088], [-4.346, 2.169, -10.456], [-2.171, 4.337, -10.118], [2.223, 4.524, -10.03], [-6.571, 4.17, -9.999], [-0.016, 4.185, -8.469], [-4.321, 4.486, -8.462], [4.316, 4.338, -8.428], [-4.347, 6.541, -6.872], [0.012, 2.135, -6.871], [0.0, 6.502, -6.964], [-2.168, 2.168, -5.366], [-2.168, 6.504, -5.366], [2.168, 2.168, -5.366], [-2.168, 4.336, -3.833], [-6.504, 4.336, -3.833], [2.168, 4.336, -3.833], [4.336, 4.336, -2.3], [0.0, 4.336, -2.3], [-4.336, 4.336, -2.3], [0.0, 2.168, -0.766], [0.0, 6.504, -0.766], [-4.336, 6.504, -0.766], [-2.168, 6.504, 0.766], [2.168, 2.168, 0.766], [-2.168, 2.168, 0.766], [-6.504, 4.336, 2.3], [2.168, 4.336, 2.3], [-2.168, 4.336, 2.3], [0.0, 4.336, 3.833], [-4.336, 4.336, 3.833], [0.0, 0.0, 3.833], [0.0, 6.504, 5.366], [-4.336, 6.504, 5.366], [0.0, 2.168, 5.366], [2.166, 2.17, 6.975], [-2.166, 1.975, 6.843], [-2.166, 6.702, 6.899], [-2.166, 4.308, 8.254], [2.23, 4.37, 8.685], [-6.535, 4.32, 8.88], [-4.314, 2.134, 9.586], [-4.296, 6.393, 9.537], [0.006, 2.362, 9.65], [-2.152, 4.565, 10.932], [-2.158, 1.9, 11.627], [2.335, 2.74, 11.585], [0.054, 4.496, 13.018], [-4.308, 4.645, 12.979], [0.059, 0.341, 13.126], [-2.035, 6.82, 13.915], [-2.142, 2.482, 14.331], [2.21, 2.411, 14.272], [-4.168, 2.083, 16.532], [-6.594, 4.524, 16.397], [-0.142, 2.861, 16.597], [-2.972, 5.242, 16.394], [2.98, 4.181, 16.585], [-5.076, 6.189, 19.146], [-1.649, 7.133, 19.34], [0.988, 4.404, 19.32], [0.036, 0.955, 19.819], [-2.466, 3.549, 19.723]]}, "structure_relaxed_in_r2scan": {"lattice_angstrom": [[4.336, 4.336, 0.0], [-8.672, 4.336, 0.0], [0.343, 1.551, 41.577]], "species": ["Ga", "Sm", "Sm", "Sm", "Sm", "Sm", "Ga", "Sb", "Sb", "Sm", "Sm", "Sb", "Sm", "Sm", "Sb", "Sb", "Ga", "Sm", "Sb", "Sb", "Sb", "Ga", "Ga", "Ga", "Sb", "Sb", "Sb", "Ga", "Ga", "Ga", "Sb", "Sb", "Sb", "Ga", "Ga", "Ga", "Sb", "Sb", "Sb", "Ga", "Ga", "Ga", "Sb", "Sb", "Sb", "Ga", "Ga", "Ga", "Sb", "Sb", "Sb", "Ga", "Ga", "Ga", "Sb", "Sb", "Sb", "Sm", "Sm", "Sm", "Ga", "Ga", "Ga", "Sm", "Sm", "Sm", "Sb", "Sb", "Sb", "Sm", "Sm", "Sm", "Sm", "Sm", "Sm", "Sm", "Sm", "Sm", "Sm"], "cartesian_positions_angstrom": [[-4.88, 2.623, -19.63], [-1.204, 3.667, -19.167], [-7.204, 4.994, -19.133], [-3.695, 5.762, -18.886], [2.351, 4.211, -18.35], [-4.596, 2.444, -16.614], [-2.213, 4.389, -16.525], [-5.724, 5.788, -16.317], [-3.602, 7.927, -16.312], [-0.118, 2.416, -16.082], [2.422, 4.157, -13.966], [0.097, 6.41, -13.527], [-6.472, 4.291, -13.475], [-2.15, 4.318, -13.352], [0.084, 2.172, -12.967], [-4.293, 6.45, -12.693], [-6.428, 6.511, -11.151], [-4.319, 2.163, -10.444], [-2.149, 4.332, -10.113], [2.226, 4.46, -9.99], [-6.587, 4.191, -9.995], [-0.004, 4.175, -8.434], [-4.324, 4.504, -8.467], [4.32, 4.318, -8.411], [-4.34, 6.537, -6.851], [0.006, 2.114, -6.857], [-0.002, 6.509, -6.955], [-2.168, 2.168, -5.366], [-2.168, 6.504, -5.366], [2.168, 2.168, -5.366], [-2.168, 4.336, -3.833], [-6.504, 4.336, -3.833], [2.168, 4.336, -3.833], [4.336, 4.336, -2.3], [0.0, 4.336, -2.3], [-4.336, 4.336, -2.3], [0.0, 2.168, -0.766], [0.0, 6.504, -0.766], [-4.336, 6.504, -0.766], [-2.168, 6.504, 0.766], [2.168, 2.168, 0.766], [-2.168, 2.168, 0.766], [-6.504, 4.336, 2.3], [2.168, 4.336, 2.3], [-2.168, 4.336, 2.3], [0.0, 4.336, 3.833], [-4.336, 4.336, 3.833], [0.0, 0.0, 3.833], [0.0, 6.504, 5.366], [-4.336, 6.504, 5.366], [0.0, 2.168, 5.366], [2.155, 2.237, 6.979], [-2.169, 1.972, 6.845], [-2.158, 6.684, 6.886], [-2.121, 4.32, 8.259], [2.203, 4.404, 8.762], [-6.524, 4.336, 8.817], [-4.308, 2.2, 9.589], [-4.312, 6.431, 9.504], [-0.01, 2.304, 9.638], [-2.133, 4.729, 10.932], [-2.239, 2.239, 11.718], [2.326, 2.604, 11.634], [0.055, 4.592, 13.073], [-4.288, 4.707, 13.082], [0.024, 0.34, 13.162], [-2.015, 6.869, 14.046], [-2.099, 2.542, 14.385], [2.157, 2.417, 14.323], [-4.044, 2.016, 16.688], [-6.407, 4.586, 16.62], [-0.151, 2.842, 16.782], [-2.877, 5.239, 16.574], [3.161, 3.956, 16.787], [-4.97, 6.069, 19.504], [-1.621, 7.021, 19.509], [1.053, 4.292, 19.692], [0.072, 0.791, 19.853], [-2.47, 3.422, 19.754]]}}], "notes_on_the_results": {"notes": ["in cell 1 the two interfaces together are rich in the semiconductor's anions, as the search could choose among a face's endings and add atoms; a real contact with fewer to draw on could have another barrier", "at electron barriers under 0.20 eV the Fermi level is inside r²SCAN's own conduction band, whose electrons may hold the barrier up", "in its cell the two crystals have mixed, so the interface isn't abrupt: the barrier there is that of the mixed layer found, and not of the contact's own crystal and face, and the interface energy includes the heat of that reaction, as far as this thin cell and short search let it go", "the search could add or remove atoms at the chemical potentials given, as if from a reservoir, and the interface energy includes what that gained; had the two crystals been their only source, with pure elements left over, the same cells would give −2.92 J/m², or less if those elements reacted in turn", "the calculated gap is 0.2 to 0.4 eV narrower than the measured one"]}, "run_times": ["structure search with the learned potential PET-MAD (79 atoms): 503 s on 16 vCPUs (AMD EPYC).", "r²SCAN relaxation in our DFT code (79 atoms): 312 s on 16 vCPUs (Intel Xeon).", "r²SCAN single point in our DFT code (79 atoms): 983 s on 16 vCPUs (Intel Xeon)."]}